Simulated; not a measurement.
{"formula": "Bi4Cu4S9", "space_group": "Pnma", "property": "orbital make-up of the electronic states", "method": {"name": "r²SCAN, with Löwdin's projections of the states", "program": "our DFT code", "known_error": "In our tests on 61 crystals, our DFT code and VASP agreed within 0.05 eV on a centre and 1 point on a share nine times in ten, but another choice of orbitals often changes a share by 10 to 60% of itself, and typically moves a centre by 0.1 eV, or by 0.3 for an early metal's d and 0.7 for a metal's p."}, "notes": ["Our DFT code projects the states on free atoms' orbitals, made orthogonal by Löwdin's method, and our own script averages over energy, so counts and shares are approximate.", "A shell's centre is the mean energy of the middle 80% of its filled states, over all its element's atoms, and its marks are the means around their 10% and 90% points. Its count includes its share of the bonds, so a formally empty shell has one too.", "Energies are from the valence-band top, and states are counted down to −12 eV, or −17 for Bi 6s, Bi 6p and S 3p. A shell may have gaps between its marks, so its centre is a mean and needn't be a level. Weight in a distant band can pull a mark far out, and the centre too.", "The shares of the highest filled and the lowest empty state are means over any states that are degenerate with them. Those within 0.3 eV can differ, since a flatter band nearby can outweigh that state.", "The rest of the states lies in shells that aren't named, such as most elements' outer s, or in no orbital, as between the atoms. Most metals' empty p shells aren't projected on, so their neighbours' counts and shares take in part of that weight.", "These states are calculated without spin–orbit coupling, which would split Bi 6p, and could mix or swap the make-up of the band edges.", "The remaining notes are on the crystal's structure and ground state.", "The ground state's band edges weren't searched for again with spin–orbit coupling, so its gap with that may be too wide. The ground state's two gaps alone don't show whether spin–orbit coupling has inverted the bands.", "r²SCAN puts Cu's and Ag's filled d levels too high, so such a compound's gap is typically 0.6 to 1.1 eV too narrow, and can close.", "With spin–orbit coupling a gap in r²SCAN is usually too narrow, unless the bands are inverted, so it needn't be nearer the real one than the gap without."], "caution": "The crystal's structure or ground state is in some doubt; see the notes after the results.", "structure": {"cell": {"a": 31.896, "b": 3.924, "c": 11.616}, "sites": [["Bi", "4c", 0.0275, 0.25, 0.1302], ["Bi", "4c", 0.2205, 0.25, 0.8524], ["Bi", "4c", 0.3918, 0.25, 0.2644], ["Bi", "4c", 0.4097, 0.25, 0.896], ["Cu", "4c", 0.0153, 0.25, 0.5816], ["Cu", "4c", 0.1362, 0.25, 0.1122], ["Cu", "4c", 0.1947, 0.25, 0.5657], ["Cu", "4c", 0.3053, 0.25, 0.6575], ["S", "4c", 0.0203, 0.25, 0.3691], ["S", "4c", 0.0303, 0.25, 0.8842], ["S", "4c", 0.0857, 0.25, 0.6089], ["S", "4c", 0.1435, 0.25, 0.9195], ["S", "4c", 0.154, 0.25, 0.4027], ["S", "4c", 0.1899, 0.25, 0.2473], ["S", "4c", 0.2628, 0.25, 0.5068], ["S", "4c", 0.3165, 0.25, 0.1733], ["S", "4c", 0.4023, 0.25, 0.6683]], "relaxed_in": "r²SCAN", "starting_structure": "a measured one from the Crystallography Open Database"}, "values": {"filled_shells": {"Bi 6s": {"electrons_per_atom": 1.9, "centre_eV": -10.75, "lower_mark_eV": -14.3, "upper_mark_eV": -4.3}, "Bi 6p": {"electrons_per_atom": 2.2, "centre_eV": null, "lower_mark_eV": null, "upper_mark_eV": -1.5}, "Cu 3d": {"electrons_per_atom": 9.7, "centre_eV": -2.01, "lower_mark_eV": -3.8, "upper_mark_eV": -0.8}, "S 3p": {"electrons_per_atom": 4.7, "centre_eV": -3.58, "lower_mark_eV": -6.4, "upper_mark_eV": -0.9}}, "shares_within_0.3_eV_of_the_valence_band_top_percent": {"S 3p": 48, "Cu 3d": 44, "Bi 6p": 4, "Bi 6s": 2, "the rest": 3}, "shares_within_0.3_eV_of_the_conduction_band_bottom_percent": {"Bi 6p": 58, "S 3p": 17, "Cu 3d": 3, "Bi 6s": 1, "the rest": 21}, "shares_of_the_highest_filled_state_percent": {"S 3p": 48, "Cu 3d": 48, "Bi 6p": 2, "the rest": 2}, "shares_of_the_lowest_empty_state_percent": {"Bi 6p": 63, "S 3p": 9, "Cu 3d": 4, "Bi 6s": 1, "the rest": 23}}, "ground_state": {"method": "r²SCAN", "program": "our DFT code", "energy_above_hull_meV_per_atom": 17, "magnetic_order": "none"}, "notes_on_the_results": {"notes": ["Part of Bi 6p lies far down, among the s bands, which pull its lower mark down to −12.2 eV, and can pull its centre too, which comes out at −4.77 eV, so neither is given as a value.", "The remaining notes are on the crystal's structure and ground state.", "Learned potentials relaxed some other structures of this formula and put them higher, and DFT didn't calculate them, so one may still be lower."]}, "run_times": {"this_property": ["Our DFT code, r²SCAN single point with density of states (68 atoms, 72 k-points, 210-point k-mesh for the density of states): 12 min on 16 vCPUs (AMD EPYC)."]}}